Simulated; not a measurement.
{"formula": "In2AlAsSe3", "space_group": "Cm", "property": "band gap under pressure", "method": {"name": "r²SCAN+rVV10, from cells of slightly less and more volume with the shape and atoms relaxed, at 0 K", "program": "dft", "known_error": "In our tests of r²SCAN on nine mostly stiff crystals without moments, the gap's dE/d ln V was on average 1.0 eV from the measured one and its dE/dP 7 meV per GPa, though a soft crystal's error per GPa can be many times that."}, "caution": "The crystal's structure or ground state is in some doubt; see the notes after the results.", "values": {"gap_slope_with_pressure_meV_per_GPa": 84.4, "gap_slope_with_log_volume_eV": -3.16, "least_direct_gap_slope_with_log_volume_eV": -2.84, "hydrostatic_bulk_modulus_GPa": 37.5}, "structure": {"cell": {"a": 13.566, "b": 4.05, "c": 7.021, "beta": 99.1}, "sites": [["In", "2a", 0, 0, 0], ["In", "2a", 0.2593, 0, 0.727], ["Al", "2a", 0.4927, 0, 0.4939], ["As", "2a", 0.0625, 0, 0.6678], ["Se", "2a", 0.3204, 0, 0.4061], ["Se", "2a", 0.5778, 0, 0.211], ["Se", "2a", 0.8061, 0, 0.9679]], "relaxed_in": "r²SCAN+rVV10", "starting_structure": "a calculated one, made by putting other elements into a structure from the Materials Project or the Crystallography Open Database and relaxing it with the learned potential PET-OMat"}, "ground_state": {"method": "r²SCAN+rVV10", "program": "dft", "energy_above_hull_meV_per_atom": 34, "band_gap_eV": 0.91, "magnetic_order": "none"}, "notes_on_the_results": {"notes": ["With 2% less and more volume (steps of 0.02 in ln V), and the shape and atoms relaxed, the pressure changes by +0.79 and −0.71 GPa, which is a bulk modulus of 37.5 GPa. Each 1% of volume changes a by 0.40%, b by 0.28% and c by 0.30%, and the angles too.", "The r²SCAN+rVV10 gap changes by +63 meV when squeezed and by −64 meV when stretched, so dE/d ln V is −3.16 eV and dE/dP is 84.4 meV per GPa.", "The least direct gap changes by +56 meV when squeezed and by −58 meV when stretched, so its dE/d ln V is −2.84 eV and its dE/dP is 75.7 meV per GPa.", "The remaining notes are on the crystal's structure and ground state.", "At its size, the gap in r²SCAN+rVV10 is typically 20 to 40% too narrow, by our tests, and can be under half the real one."]}, "run_times": {"this_property": ["r²SCAN+rVV10 relaxation in a fixed cell, 7 runs (7 atoms, 225 k-points): from 18 s (4 steps) to 35 s (5 steps) on 16 vCPUs (AMD EPYC), summing to 3.1 min.", "r²SCAN+rVV10 single point with band energies, 3 runs (7 atoms, 128 k-points): from 23 s (bands at 65 k-points) to 24 s (bands at 55 k-points) on 4 vCPUs (AMD EPYC), summing to 70 s.", "Together these used 54 vCPU-minutes."]}}